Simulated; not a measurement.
{"formula": "RbKS", "space_group": "Pnma", "property": "Seebeck coefficient against doping and temperature", "of": {"carriers": "electrons"}, "method": {"name": "Boltzmann equation at a constant relaxation time, on r²SCAN's bands with spin–orbit coupling and without rVV10", "program": "The DFT code and BoltzTraP2 26.3.1", "known_error": "In our only tests with gaps over 1 eV in r²SCAN, on three oxides and TiCoSb, whose gaps reach 2.2 eV, it fell short of all 14 measured coefficients, typically by a third. Our checks add no k-points between the lines that a note describes, so a value can occasionally be off by several times what they show, above all where many bands cross near an edge, as in a supercell."}, "notes": ["Each mass is that of one parabolic band with as many electrons and the same conductivity or Seebeck coefficient.", "The values without an axis are for grains of all orientations side by side.", "While one sign of carrier conducts, the coefficient depends on how the relaxation time changes with energy, and not on its length. The second set of values has scattering in proportion to the density of states, which in doped crystals missed measurements by more, nearly always falling short, and sometimes had the wrong sign.", "The highest power factor is sought among the dopings of 10¹⁷ to 10²¹ per cm³ that give the coefficient the carriers' own sign, and leave the Fermi level within 0.5 eV of the gap.", "Doping only moves the Fermi level in the static crystal's bands, which is crude at 10²¹ per cm³. Phonon drag and polarons are left out, and whether the crystal can be so doped or so heated isn't calculated.", "The remaining notes are on the crystal's structure and ground state.", "The gap in r²SCAN+rVV10 is typically 20 to 30% too narrow, by our tests."], "caution": "The crystal's structure or ground state is in some doubt; see the notes after the results.", "values": {"net_doping_per_cm3": [1e+18, 1e+19, 1e+20, 1e+21], "seebeck_coefficient_microvolt_per_K": {"300 K": [-349, -164, -46, null], "600 K": [-439, -246, -89, null], "900 K": [-493, -298, -125, null]}, "seebeck_coefficient_with_scattering_by_density_of_states_microvolt_per_K": {"300 K": [-304, null, -27, null], "600 K": [-391, -200, -56, null], "900 K": [-442, -248, -83, null]}, "seebeck_coefficient_by_axis_microvolt_per_K": {"a": {"300 K": [null, -164, -46, null], "600 K": [-439, -246, -89, null], "900 K": [-492, -297, -124, null]}, "b": {"300 K": [-349, -164, -46, null], "600 K": [-439, -246, -89, null], "900 K": [-493, -297, -124, null]}, "c": {"300 K": [-349, null, -47, null], "600 K": [-440, -246, -89, null], "900 K": [-494, -298, -126, null]}}, "conductivity_over_relaxation_time_1e18_per_ohm_m_s": {"300 K": [0.085, 0.84, 7.7, null], "600 K": [0.082, 0.81, 7.6, null], "900 K": [0.079, 0.79, 7.4, null]}, "conductivity_over_relaxation_time_by_axis_1e18_per_ohm_m_s": {"a": {"300 K": [null, 0.86, 7.9, null], "600 K": [0.084, 0.83, 7.8, null], "900 K": [0.081, 0.8, 7.6, null]}, "b": {"300 K": [0.082, 0.81, 7.4, null], "600 K": [0.079, 0.78, 7.3, null], "900 K": [0.076, 0.75, 7.1, null]}, "c": {"300 K": [0.086, null, 7.9, null], "600 K": [0.084, 0.83, 7.8, null], "900 K": [0.081, 0.8, 7.6, null]}}, "fermi_level_above_the_conduction_band_bottom_eV": {"300 K": [-0.04, 0.04, 0.23, null], "600 K": [-0.13, 0.0, 0.22, null], "900 K": [-0.25, -0.06, 0.2, null]}, "conductivity_mass_in_electron_masses": {"300 K": [0.33, 0.34, 0.36, null], "600 K": [0.34, 0.35, 0.37, null], "900 K": [0.36, 0.36, 0.38, null]}, "seebeck_mass_in_electron_masses": {"300 K": [0.32, 0.32, 0.34, null], "600 K": [0.33, 0.33, 0.34, null], "900 K": [0.33, 0.33, 0.34, null]}, "highest_power_factor_over_relaxation_time_1e10_W_per_m_K2_s": {"300 K": null, "600 K": 6.5, "900 K": 12}, "doping_at_that_power_factor_per_cm3": {"300 K": null, "600 K": 4e+19, "900 K": 8e+19}, "seebeck_coefficient_at_that_power_factor_microvolt_per_K": {"300 K": null, "600 K": -135, "900 K": -137}, "gap_of_these_bands_eV": 2.97}, "structure": {"cell": {"a": 8.135, "b": 4.977, "c": 9.38}, "sites": [["Rb", "4c", 0.0209, 0.25, 0.1821], ["K", "4c", 0.1502, 0.25, 0.576], ["S", "4c", 0.2635, 0.25, 0.8923]], "relaxed_in": "r²SCAN+rVV10", "starting_structure": "a calculated one from the Materials Project"}, "ground_state": {"method": "r²SCAN+rVV10", "program": "dft", "energy_above_hull_meV_per_atom": 0, "magnetic_order": "none"}, "notes_on_the_results": {"notes": ["The bands have a gap of 2.97 eV, against a gap of 2.97 eV without spin–orbit coupling.", "Within 0.3 eV of their bottom, the conduction bands have minima at Γ (one valley).", "The sums count the calculated bands' states within 1.2 eV of the band edges, with BoltzTraP2's limit on the Fermi function's argument (fd._FD_XMAX) set to 60. For the second set, our script finds the mean squared velocity at each energy in bins of 0.005 meV, on up to eight randomly shifted k-meshes.", "BoltzTraP2 interpolated the bands from 260 k-points that symmetry leaves distinct, and misses further points near the edges by about 1 meV. The crystal's lattice planes lie up to 9.4 Å apart, so each k-point near a band edge was put on a line of 12 across the zone, at right angles to those planes. As a check, the sums were repeated with lines of half as many, and with a Fourier series that is smoother from one line to the next, each time with other random shifts. That changes the given tables of Seebeck coefficients and conductivities by 5% or less, with a coefficient's size taken as at least 86 μV/K and at most 500. Any that it changes by over 5%, or doesn't give, is null, as is an axis's coefficient wherever its conductivity is. So is any mass or power factor that rests on one, or itself changes by over 10%, or whose best doping isn't settled.", "A Seebeck coefficient is also null where the Fermi level would lie over 0.5 eV beyond the gap, which wasn't calculated.", "The remaining notes are on the crystal's structure and ground state.", "Learned potentials relaxed some other structures of this formula and put them higher, and DFT didn't calculate them, so one may still be lower."]}, "run_times": {"this_property": ["r²SCAN single point, 2 runs (12 atoms): 12 s (24 k-points) and 26 s (108 k-points) on 4 vCPUs (AMD EPYC).", "r²SCAN single point with band energies (12 atoms, 24 k-points, bands at 54 k-points): 8 s on 16 vCPUs (AMD EPYC).", "r²SCAN single point with band energies (12 atoms, 24 k-points, bands at 4 k-points): 13 s on 4 vCPUs (AMD EPYC).", "r²SCAN+SOC single point with band energies, 3 runs (12 atoms, 24 k-points): from 9 s (bands at 28 k-points) to 16 s (bands at 53 k-points) on 16 vCPUs (AMD EPYC), summing to 36 s.", "r²SCAN+SOC single point with band energies (12 atoms, 24 k-points, bands at 180 k-points): 94 s on 16 vCPUs (Intel Xeon).", "BoltzTraP2, band interpolation and Boltzmann transport, 3 runs (12 atoms, 14 bands): from 15 s (183 irreducible k-points) to 19 s (260 irreducible k-points) on 4 vCPUs (AMD EPYC), summing to 53 s.", "BoltzTraP2, band interpolation and search for valleys (12 atoms, 14 bands, 86 irreducible k-points): 3 s on 4 vCPUs (AMD EPYC).", "Together these used 44 vCPU-minutes."]}}